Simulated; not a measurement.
{"formula": "AgCrZrS4", "space_group": "P2/m", "property": "magnetic ordering temperature, exchange couplings and magnons", "method": {"name": "r²SCAN fit to collinear orders' energies, with a classical Monte Carlo", "program": "The DFT code and UppASD 6.0.2", "known_error": "On insulators in our tests, it came within a quarter of the measured ordering temperature for 8 of 17, and was mostly too high."}, "notes": ["The couplings are from the energies of collinear orders, with the relaxed crystal held. 18 runs were made, in cells of up to 28 atoms. The k-meshes have 30 to 72 points.", "The magnons are from linear spin-wave theory without anisotropy.", "The Curie–Weiss temperature is much rougher than an ordering temperature, and can have the wrong sign where couplings compete.", "A coupling's neighbours are the number of such pairs that an atom of its first site has, on average.", "With the same couplings, quantum spins S would have mean-field and Curie–Weiss temperatures (S + 1)/S times as large as these classical ones.", "For Cr, Mn, Fe and Ni, r²SCAN's couplings are about 1.2 to 2.2 times too strong (judging by Alaei et al., arXiv:2504.15764). Classical spins order too low, which partly hides that in the temperature.", "The remaining notes are on the crystal's structure and ground state.", "r²SCAN can choose the wrong magnetic order, or give one to a crystal that really has none."], "caution": "The crystal's structure or ground state is in some doubt; see the notes after the results.", "structure": {"cell": {"a": 6.176, "b": 3.613, "c": 6.457, "beta": 91.18}, "sites": [["Ag", "1a", 0, 0, 0], ["Cr", "1c", 0, 0, 0.5], ["Zr", "1h", 0.5, 0.5, 0.5], ["S", "2m", 0.319, 0, 0.2775], ["S", "2n", 0.1568, 0.5, 0.7141]], "relaxed_in": "r²SCAN", "starting_structure": "a calculated one from the Materials Project"}, "values": {"neel_temperature_K": 63, "mean_field_temperature_K": 113, "curie_weiss_temperature_K": 46, "model_keeps_the_order": true, "magnon_bandwidth_meV": 37, "fastest_magnon_speed_km_per_s": 4.8, "slowest_magnon_speed_km_per_s": 2.6, "mean_spins_with_what_they_induce_μB": {"Cr": 3.0}, "chief_couplings": [{"pair": "Cr–Cr", "distance_Å": 3.61, "neighbours": 2, "spins": "parallel", "J_meV": 11.6}, {"pair": "Cr–Cr", "distance_Å": 6.46, "neighbours": 2, "spins": "opposed", "J_meV": -0.37}, {"pair": "Cr–Cr", "distance_Å": 7.16, "neighbours": 4, "spins": "opposed", "J_meV": -1.7}, {"pair": "Cr–Cr", "distance_Å": 7.23, "neighbours": 2, "spins": "parallel", "J_meV": -1.4}, {"pair": "Cr–Cr", "distance_Å": 7.4, "neighbours": 4, "spins": "opposed", "J_meV": -0.28}]}, "ground_state": {"method": "r²SCAN", "program": "dft", "energy_above_hull_meV_per_atom": 28, "magnetic_order": "antiferromagnetic"}, "notes_on_the_results": {"notes": ["They are fitted to E = −Σ J e·e over pairs of unit vectors, so a positive J favours parallel spins. There are 6 couplings, out to 7.4 Å, which take in those of longer bonds. Of the couplings, 1 is too small to tell from none, and taken as none. The fit misses the energies by 0.13 meV per spin, where those energies span 31 meV per spin.", "All of one atom's couplings add up to: Cr +29.2 meV. In such a sum each counts as positive where it favours this order. In the model, parallel spins lie 8.7 meV per spin above this order, with the structure held.", "In the model this order is stable against every small turn, so no spiral, canting or other order lies lower.", "The remaining notes are on the crystal's structure and ground state.", "Another structure of this formula, one from the Materials Project in space group Imma, lies 23 meV per atom below the crystal.", "Without a U, the gap in r²SCAN of a compound with moments on an open d shell can be several times too narrow."]}, "run_times": {"this_property": ["r²SCAN single point, 16 runs (spin-polarised): from 7 s (14 atoms, 70 k-points) to 15 s (28 atoms, 30 k-points) on 16 vCPUs (AMD EPYC), summing to 2.8 min.", "r²SCAN single point, 2 runs (14 atoms, 4×4×4 k-mesh, spin-polarised): 19 to 25 s each on 4 vCPUs (Intel Xeon).", "UppASD, classical Heisenberg Monte Carlo temperature scan with the model's ground state and spin waves (2 spins and 14 couplings per cell, supercells of some thousands of spins): 25 s on 16 vCPUs (AMD EPYC).", "Together these used 54 vCPU-minutes."]}}